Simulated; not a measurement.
{"formula": "C14H10Au2CuN6", "space_group": "P2_1/c", "property": "band gap", "method": {"name": "HSE06, without phonons or spin–orbit coupling, but for the values that name the coupling", "program": "dft", "known_error": "In our tests on 44 magnetic insulators of 3d metals, HSE06 missed the measured gap, mostly an edge of absorption, by 0.7 eV on average, and was usually too wide."}, "notes": ["Excitations within a partly filled d shell can absorb light far below this gap.", "That is with the moments along c, and is only an estimate, since a magnet's band edges may be other states in the two methods.", "The remaining notes are on the crystal's structure and ground state.", "r²SCAN+rVV10 can choose the wrong magnetic order, or give one to a crystal that really has none."], "caution": "The crystal's structure or ground state is in some doubt; see the notes after the results.", "structure": {"cell": {"a": 7.236, "b": 13.611, "c": 8.166, "beta": 91.22}, "sites": [["Cu", "2a", 0, 0, 0], ["Au", "4e", 0.4533, 0.2511, 0.2337], ["C", "4e", 0.1153, 0.0869, 0.6923], ["C", "4e", 0.1864, 0.0914, 0.5361], ["C", "4e", 0.195, 0.5767, 0.2178], ["C", "4e", 0.27, 0.5775, 0.0634], ["C", "4e", 0.2649, 0.0078, 0.4701], ["C", "4e", 0.2679, 0.1629, 0.1312], ["C", "4e", 0.3564, 0.6652, 0.6595], ["N", "4e", 0.1185, 0.0042, 0.7805], ["N", "4e", 0.1584, 0.1097, 0.0755], ["N", "4e", 0.2406, 0.6184, 0.5972], ["H", "4e", 0.0508, 0.1499, 0.7487], ["H", "4e", 0.1773, 0.1594, 0.4676], ["H", "4e", 0.1939, 0.6415, 0.2948], ["H", "4e", 0.3288, 0.6448, 0.0163], ["H", "4e", 0.3189, 0.0083, 0.3474]], "relaxed_in": "r²SCAN+rVV10", "starting_structure": "a measured one from the Crystallography Open Database"}, "values": {"band_gap_eV": 3.96, "gap_type": "direct", "valence_top_at": "Γ", "conduction_bottom_at": "Γ", "least_direct_gap_eV": 3.96, "band_gap_with_spin_orbit_eV": 3.95, "sizes_of_the_largest_moments_within_atomic_spheres_μB": {"Cu": 0.75}}, "ground_state": {"method": "r²SCAN+rVV10", "program": "dft", "energy_above_hull_meV_per_atom": 299, "band_gap_eV": 2.0, "band_gap_with_spin_orbit_eV": 1.99, "magnetic_order": "ferromagnetic", "kind_of_order_is_decided_in_this_method": false}, "notes_on_the_results": {"notes": ["Both edges belong to the minority spin.", "The gap with spin–orbit coupling is HSE06's, less the 0.01 eV that the coupling takes from the gap in r²SCAN+rVV10 on this structure.", "The remaining notes are on the crystal's structure and ground state.", "Its volume ends 6% smaller than in the measured structure from which it began. The calculation leaves out thermal and zero-point expansion.", "The magnetic order is undecided, since the lowest states are too close to rank with confidence. The spins lie 7.2 Å or more apart and hardly couple, so they would be paramagnetic at all but the lowest temperatures."]}, "run_times": {"this_property": ["HSE06 single point with band energies (66 atoms, 12 k-points, bands at 9 k-points, spin-polarised): 95 s on 32 vCPUs (Intel Xeon)."]}}